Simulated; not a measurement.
{"formula": "AgInTeSe", "space_group": "Cc", "property": "effective masses", "method": {"name": "r²SCAN+rVV10 without spin–orbit coupling or phonons, as the bare bands' conductivity masses, averaged over each edge's carriers at 300 K", "program": "The DFT code and BoltzTraP2 26.3.1"}, "notes": ["A carrier's mass is the harmonic mean over directions.", "The distance to the next band is the least at one k-point, among the states within 0.1 eV of the edge.", "Spin–orbit coupling on its heavy atoms can change the masses markedly.", "The remaining notes are on the crystal's structure and ground state.", "r²SCAN+rVV10 puts Cu's and Ag's filled d levels too high, so such a compound's gap is typically 0.6 to 1.1 eV too narrow, and can close.", "With spin–orbit coupling a gap in r²SCAN+rVV10 is usually too narrow, so it needn't be nearer the real one than the gap without."], "caution": "Some of these results are doubtful; see the notes after them.", "structure": {"cell": {"a": 8.888, "b": 8.899, "c": 7.527, "beta": 125.23}, "sites": [["Ag", "4a", 0, 0.1396, 0], ["In", "4a", 0.0198, 0.383, 0.4984], ["Te", "4a", 0.135, 0.1214, 0.7482], ["Se", "4a", 0.1362, 0.3796, 0.2495]], "relaxed_in": "r²SCAN+rVV10", "starting_structure": "a calculated one from the Open Quantum Materials Database"}, "values": {"electron_mass_mₑ": 0.074, "electron_masses_by_direction_mₑ": {"at 15° from the normal to the ab plane": 0.065, "along b": 0.078, "at 15° from a": 0.079}, "electron_density_of_states_mass_mₑ": 0.067, "effective_density_of_conduction_states_at_300_K_per_cm3": 4.3e+17, "conduction_bottom_at": "Γ", "distance_to_the_next_conduction_band_eV": 1.89, "hole_mass_mₑ": 0.48, "hole_masses_by_direction_mₑ": {"at 14° from the normal to the ab plane": 0.3, "along b": 0.68, "at 14° from a": 0.72}, "hole_density_of_states_mass_mₑ": 0.56, "effective_density_of_valence_states_at_300_K_per_cm3": 1e+19, "valence_top_at": "Γ", "distance_to_the_next_valence_band_eV": 0.08}, "ground_state": {"method": "r²SCAN+rVV10", "program": "dft", "energy_above_hull_meV_per_atom": 7, "magnetic_order": "none"}, "notes_on_the_results": {"notes": ["The gap of these bands, 0.44 eV, is well under HSE06's with spin–orbit coupling, 0.78, so a light band's mass is probably too light."], "on_the_method": {"known_error": "These bands' gap is far from HSE06's, which our tests don't cover, and a light band's mass can then be off by a factor of two or more."}}, "run_times": {"this_property": ["r²SCAN+rVV10 single point with band energies, 5 runs (8 atoms, 100 k-points): from 9 s (bands at 72 k-points) to 25 s (bands at 281 k-points) on 16 vCPUs (AMD EPYC), summing to 84 s.", "r²SCAN+rVV10 single point with band energies (8 atoms, 100 k-points, bands at 25 k-points): 21 s on 4 vCPUs (AMD EPYC).", "BoltzTraP2, band interpolation and Boltzmann transport (8 atoms, 4 bands, 613 irreducible k-points): 28 s on 4 vCPUs (AMD EPYC).", "Together these used 26 vCPU-minutes."]}}